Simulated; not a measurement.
{"material": "amorphous Fe₆₃Cr₂₇B₁₀", "nominal_atomic_percent": {"B": 10.0, "Cr": 27.0, "Fe": 63.0}, "how_its_cells_were_made": "The learned potential PET-OMat-S 1.0 cooled 4 melts of about 100 atoms (starting temperature 2400 to 2600 K) at 67 to 71 K/ps, with its pressure corrected to DFT's, to 45% of their starting temperature, and then to 300 K in a few ps. VASP, in r²SCAN at one k-point, with collinear spin from a ferromagnetic start, then relaxed each glass's atoms and volume at 0 K. So fast a quench leaves more disorder than a real glass has, and the composition may really crystallise or unmix.", "cell": "Number 2 of 4. One cell's values scatter about the glass's.", "atoms_in_the_cell": {"B": 10, "Cr": 27, "Fe": 63}, "structure": {"method": "A learned potential's quench, relaxed in r²SCAN by VASP.", "cubic_cell_side_angstrom": 10.54, "positions_angstrom": {"B": [[7.07, 2.0, 8.97], [3.47, 2.86, 1.82], [1.51, 3.22, 8.63], [7.5, 4.66, 1.79], [3.47, 5.31, 6.96], [4.94, 4.33, 4.63], [5.44, 7.58, 5.07], [8.01, 8.8, 2.08], [5.72, 9.99, 0.09], [0.03, 6.04, 0.14]], "Cr": [[3.51, 9.46, 7.78], [10.46, 9.8, 4.75], [4.15, 10.42, 3.32], [5.81, 3.17, 1.68], [0.04, 2.36, 1.09], [8.43, 3.69, 5.53], [8.64, 5.6, 9.45], [1.6, 4.9, 1.55], [2.4, 2.52, 10.46], [5.42, 8.09, 9.38], [4.31, 2.23, 3.75], [8.55, 6.85, 1.3], [9.88, 3.39, 7.84], [8.51, 2.77, 2.43], [2.16, 7.06, 7.06], [1.01, 9.23, 8.64], [2.1, 1.05, 4.81], [10.43, 5.61, 5.69], [4.49, 1.14, 1.06], [5.44, 1.96, 7.24], [7.88, 3.54, 10.45], [7.07, 7.58, 3.52], [8.64, 0.42, 1.81], [2.85, 7.84, 9.33], [5.9, 9.5, 7.0], [10.33, 3.8, 3.5], [5.54, 3.38, 9.51]], "Fe": [[0.31, 10.28, 0.54], [9.0, 1.48, 4.68], [4.65, 7.89, 3.08], [3.94, 6.08, 4.98], [2.52, 6.99, 2.87], [8.9, 1.32, 9.94], [5.22, 4.39, 6.77], [8.38, 9.92, 6.32], [1.23, 7.64, 4.79], [6.53, 5.94, 8.18], [8.55, 5.95, 6.93], [3.17, 3.45, 5.63], [6.21, 9.78, 2.06], [8.31, 1.58, 7.33], [6.57, 5.67, 5.37], [6.99, 10.44, 8.75], [5.85, 5.65, 2.74], [0.22, 6.28, 8.37], [7.38, 3.81, 7.76], [4.29, 5.71, 8.93], [6.23, 5.53, 0.23], [6.77, 1.25, 5.39], [7.93, 8.03, 8.37], [3.9, 6.61, 0.87], [4.02, 4.33, 0.44], [10.11, 8.76, 2.35], [1.57, 4.48, 7.06], [0.16, 0.98, 3.09], [1.91, 2.94, 3.21], [2.26, 0.94, 1.94], [9.38, 10.02, 8.6], [0.12, 3.99, 9.94], [4.65, 0.6, 9.13], [2.54, 10.49, 10.08], [4.77, 7.17, 7.03], [9.22, 7.56, 4.61], [3.78, 9.08, 1.11], [8.17, 9.81, 3.91], [4.2, 0.42, 5.88], [9.55, 4.73, 1.35], [6.56, 1.23, 3.05], [2.06, 5.27, 9.66], [1.88, 9.37, 3.06], [3.6, 8.59, 5.18], [6.63, 3.52, 3.94], [3.72, 4.63, 2.95], [1.31, 7.67, 0.83], [0.5, 2.88, 5.58], [8.37, 5.34, 3.59], [7.33, 7.81, 6.02], [0.01, 0.72, 6.78], [0.57, 1.35, 9.08], [9.87, 7.95, 9.95], [3.51, 3.52, 8.25], [6.75, 1.24, 0.37], [7.94, 9.33, 0.07], [6.2, 7.75, 1.05], [2.46, 1.41, 7.54], [5.98, 9.6, 4.61], [1.79, 5.07, 4.43], [0.07, 6.33, 2.96], [10.06, 8.19, 6.86], [1.75, 9.63, 6.26]]}}, "density": {"method": "The volume that VASP's r²SCAN gave after the learned potential's quench.", "known_error": "Against 31 measured amorphous metals it was 3% high on average, and its root-mean-square error in a change was 9%.", "g_per_cm3": 7.13}}